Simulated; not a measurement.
{"formula": "EuAsO3", "space_group": "P2_1/m", "property": "relaxed structure and formation energy", "method": {"name": "r²SCAN", "program": "dft", "known_error": "On oxides and halides in our tests, it missed measured formation enthalpies by 0.07 eV per atom and volumes by 1% on average. Its competing phases and elements may have used any of our builds. Put on one zero, their energies agreed within 0.13 meV per atom in nine of ten, but about one magnetic run in fifty ended in another state."}, "notes": ["The hull is built from a list of measured and predicted phases of these elements, in the same method. Most of those were relaxed by a learned potential and then loosely by DFT, which in a few left the potential's cell as it was.", "The states at the Fermi level are averaged over about 0.1 eV.", "A label such as O1 counts that element's sites, in the structure's order.", "r²SCAN puts Eu's filled 4f levels too high, which narrows the gap of a compound of divalent Eu or closes it, and its volume can be 5% too small. It also binds trivalent Eu too weakly, by about 0.6 eV for each Eu atom beyond its usual error, in our test against measurement.", "Without a U, r²SCAN can turn an insulating oxide or halide with moments into a metal.", "r²SCAN can choose the wrong magnetic order in a metal."], "caution": "Some of these results are doubtful; see the notes after them.", "structure": {"cell": {"a": 4.241, "b": 5.345, "c": 6.22, "beta": 105.61}, "sites": [["Eu", "2e", 0.1641, 0.25, 0.3043], ["As", "2e", 0.4173, 0.25, 0.8497], ["O", "2e", 0.8466, 0.25, 0.9021], ["O", "4f", 0.3115, 0.0029, 0.6576]], "relaxed_in": "r²SCAN", "before_relaxation": {"source": "a guess, made by putting other elements into another crystal's structure, and relaxing or resizing it with learned potentials", "space_group": "P2_1/m", "cell": {"a": 4.14, "b": 5.372, "c": 6.271, "beta": 105.56}, "sites": [["Eu", "2e", 0.167, 0.25, 0.3071], ["As", "2e", 0.42, 0.25, 0.8513], ["O", "2e", 0.8593, 0.25, 0.8991], ["O", "4f", 0.3125, 0.0027, 0.6589]]}}, "values": {"formation_energy_eV_per_atom": -2.29, "energy_above_hull_meV_per_atom": 53, "cohesive_energy_eV_per_atom": 5.01, "band_gap_eV": 0.0, "states_at_fermi_level_per_eV_per_atom": 0.86, "unenhanced_sommerfeld_coefficient_mJ_per_K2_per_mol_of_atoms": 2.02, "density_g_per_cm3": 6.72, "volume_Å3_per_atom": 13.58, "magnetic_order": "ferromagnetic", "kind_of_order_is_decided_in_this_method": false, "net_moment_μB_per_formula_unit": 6.18, "dimensions_of_bonding": 3, "is_polar": false, "nearest_neighbours_Å": {"As–O": 1.76, "Eu–O": 2.49}, "neighbours": {"Eu": "9 O (7 at 2.49 to 2.56 and 2 at 2.96 Å) and 2 As at 3.27 and 3.28 Å [2 more As at 3.48 Å]", "As": "3 O at 1.76 Å and 2 Eu at 3.27 and 3.28 Å", "O1": "1 As at 1.76 Å and 3 Eu (1 at 2.50 and 2 at 2.96 Å)", "O2": "1 As at 1.76 Å and 3 Eu (2 at 2.49 and 1 at 2.56 Å)"}, "lowest_mixture_of_other_formulas": [{"formula": "Eu2As2O7", "space_group": "P1", "share_of_atoms": 0.6, "formation_energy_eV_per_atom": -2.333, "structure_is_by_analogy": true}, {"formula": "Eu5As4O12", "space_group": "P-1", "share_of_atoms": 0.382, "formation_energy_eV_per_atom": -2.471, "structure_is_from": "our own calculations"}, {"formula": "As", "share_of_atoms": 0.018}], "energy_above_that_mixture_meV_per_atom": 53}, "notes_on_the_results": {"notes": ["DFT reaches this structure both by itself and after a learned potential has taken the relaxation's first steps. No distortion of lower symmetry was looked for, except any that an order of spins or orbitals brings, so the crystal may be unstable against one.", "Through its 9 O, Eu shares edges with 8 Eu and 3 As, and corners with 2 Eu and 3 As. Through its 3 O, As shares edges with 3 Eu, and corners with 3 Eu.", "The formation energy is relative to distorted bcc Eu (antiferromagnetic in r²SCAN), black As (not its usual form) and O₂ molecules.", "Learned potentials relaxed some other structures of this formula and put them higher, and DFT didn't calculate them. The nearest is in space group Pm-3m, and is estimated to lie about 295 meV per atom higher.", "The relaxed crystal is itself among the listed phases, one built by analogy with a form of LaAsO₃.", "Its Eu has a moment of about 6 μB, which marks it as trivalent, or nearly so. The real trivalent ion has no moment in its ground state, since its orbital moment, which is left out here, cancels its spin. r²SCAN also puts its one empty majority-spin 4f level at or just above the Fermi level, which closes any real gap or makes it far too narrow.", "The magnetic order is undecided, since the lowest states are too close to rank with confidence."]}, "run_times": {"relaxation_and_ground_state": ["The learned potential PET-OMat, first guess at the structure, which DFT may not use (10 atoms): 12 s on 4 vCPUs (Intel Xeon).", "r²SCAN single point, 8 runs (10 atoms, spin-polarised): from 20 s (60 k-points) to 60 s (160 k-points, light settings) on 4 vCPUs (Intel Xeon), summing to 4.4 min.", "r²SCAN single point, 12 runs (spin-polarised): from 8 s (20 atoms, 72 k-points, light settings) to 53 s (20 atoms, 324 k-points) on 16 vCPUs (Intel Xeon), summing to 4.2 min.", "r²SCAN relaxation, 2 runs (10 atoms, spin-polarised): 33 s (120 k-points, 5 steps) and 42 s (270 k-points, 8 steps) on 16 vCPUs (Intel Xeon).", "r²SCAN single point with band energies, 2 runs (10 atoms, 648 k-points, spin-polarised): 35 s (bands at 442 k-points) and 52 s (bands at 15 k-points) on 16 vCPUs (Intel Xeon).", "Together these used 2.1 vCPU-hours."]}}